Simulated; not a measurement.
{"formula": "RaCeMn2O5", "space_group": "P4/mmm", "property": "Bader charges", "method": {"name": "r²SCAN+U (U = 1 eV on Ce and 1.7 eV on Mn), with Bader's analysis of the density", "program": "our DFT code", "known_error": "In our tests on over 100 crystals, our DFT code's and VASP's mean charges of an element differed by 0.01 e in the median, and by about 0.3 e at most, in perchlorates, where our DFT code's match a calculation with all the electrons."}, "notes": ["Sites are numbered by element in the order of the structure's list, and are given only where an element's atoms differ by 0.05 e or more.", "A Bader charge is not an oxidation state: in a salt it's usually smaller, and in an alloy it also counts how the atoms share the space.", "Our own script averages the atoms' charges, and gives any maximum of the density on a bond between two like atoms of a non-metal or metalloid to those atoms.", "Electrons between the atoms, as in an electride, count as an atom's unless the density has a maximum there.", "The values leave out spin–orbit coupling.", "The remaining notes are on the crystal's structure and ground state.", "Nearly all the compounds of Ra from which the hull is built are copies of like elements' compounds, so a missing competing phase is likelier than usual.", "r²SCAN+U can choose the wrong magnetic order, or give one to a crystal that really has none."], "caution": "The crystal's structure or ground state is in some doubt; see the notes after the results.", "values": {"mean_charges_e": {"Ra": 1.59, "Ce": 2.22, "Mn": 1.54, "O": -1.38}, "charges_of_unlike_sites_e": {"O1": -1.44, "O2": -1.36}, "mean_basin_volumes_Å3": {"Ra": 25.0, "Ce": 16.2, "Mn": 9.9, "O": 13.0}}, "structure": {"cell": {"a": 4.029, "c": 7.764}, "sites": [["Ra", "1a", 0, 0, 0], ["Ce", "1b", 0, 0, 0.5], ["Mn", "2h", 0.5, 0.5, 0.2631], ["O", "1c", 0.5, 0.5, 0], ["O", "4i", 0, 0.5, 0.3123]], "relaxed_in": "r²SCAN+U (U = 1 eV on Ce and 1.7 eV on Mn)", "starting_structure": "a guess, made by putting other elements into another crystal's structure, with its cell estimated from like compounds, by learned potentials and a fit to DFT's volumes"}, "ground_state": {"method": "r²SCAN+U", "program": "our DFT code", "energy_above_hull_meV_per_atom": 0, "magnetic_order": "ferrimagnetic", "kind_of_order_is_decided_in_this_method": false}, "notes_on_the_results": {"notes": ["The remaining notes are on the crystal's structure and ground state.", "The magnetic order is undecided, since most of the net moment is that of Ce spins, alone or in chains or layers, on which the other spins' couplings largely cancel, and no order was obtained that differs only in that these alternate.", "The crystal comes out as a metal with its U, which suits insulators: a U favours moments, and an order of charges or orbitals that would open a gap can be missed."]}, "run_times": {"this_property": ["Our DFT code, r²SCAN+U single point with Bader charges (9 atoms, 700 k-points, spin-polarised): 66 s on 16 vCPUs (Intel Xeon)."]}}